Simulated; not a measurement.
{"material": "Pm-3m NbIr₃(111) on P6₃/mmc Ti₃Al(0001)", "family": "joints between two conductors", "design": {"substrate": "Ti3Al", "film": "NbIr3", "fit": 1}, "method": "One abrupt interface between two stoichiometric slabs in vacuum, at 0 K, with the film strained to the substrate. Indices are on the axes of each space group's standard setting. Each crystal was relaxed beforehand in r²SCAN+rVV10 in VASP. The learned potential PET-MAD ranked its faces and endings, and with D3 chose the arrangement, and but for magnetic metals and some other magnets set the film's thinning and inner displacements and each slab's far face, which DFT holds as they are. r²SCAN+rVV10 in our DFT code (PAW, 480 eV, dipole correction) relaxed up to 6 Å on each side of the interface, and the same atoms of each slab alone, for up to three pairs of endings. The values are those of the pair with the highest work of separation less the cost of its two cuts, which is the potential's less what the bare slabs gain in DFT.", "check_against_measurements": {"summary": "The works were compared with published values for 30 pairs. The 6 pairs of solid elements, whose values rest on estimated surface energies, were 0.27 J/m² off (root mean square), but the 24 of a metal on a carbide, nitride or boride, mostly measured as liquid drops and then raised by 28% (the median by which the solid metals' calculated surface energies exceed their liquids' measured surface tensions), were 1.3 J/m² too high on average, and their differences hardly beat predicting none (1.15 against 1.26 J/m²). The work functions of 41 faces, nearly all of elements, were 0.31 eV off, and 0.11 eV too low on average. Works between other compounds, and the distance, are unchecked. About a fifth of the library was added after this comparison: most of its magnets, ordered alloys and semimetals, every crystal of over 24 atoms, and those with Pr, Nd or a noble gas.", "properties": {"work of separation": {"bar": "missed, with an error in a change of 1.18 J/m², against a bar of 0.45 and 1.44 for predicting no change", "least_change_taken_as_resolved": "1.45 J/m²"}, "contact potential": {"bar": "missed, with an error in a change of 0.41 eV, against a bar of 0.30 and 0.82 for predicting no change", "least_change_taken_as_resolved": "0.45 eV"}}}, "warnings": ["Nothing tests how far the two crystals would react in time, or whether this interface could be grown. Other faces, endings or oxygen contents can give very different values."], "substrate": {"formula": "Ti3Al", "space_group": "P6_3/mmc", "lattice_lengths_A": [5.74, 5.74, 4.624], "face": "(0001)", "cells_in_the_ending": 1, "outer_planes_before_relaxing": "Ti₃Al, Ti₃Al at 2.3 Å", "on_the_relaxed_bare_face": "each element's outermost atom lies at a depth of 0.0 Å for Al and 0.1 Å for Ti", "bare_work_function_eV": 4.36}, "film": {"formula": "NbIr3", "space_group": "Pm-3m", "lattice_lengths_A": [3.888, 3.888, 3.888], "face": "(111)", "cells_in_the_ending": 1, "outer_planes_before_relaxing": "NbIr₃, NbIr₃ at 2.2 Å", "on_the_relaxed_bare_face": "each element's outermost atom lies at a depth of 0.0 Å for Ir and 0.0 Å for Nb", "note": "The lattice lengths are the unstrained crystal's, and the bare levels the strained film's.", "bare_work_function_eV": 5.2}, "fit": "1 cell of NbIr₃(111) on 1 of Ti₃Al(0001), with [1-10] along [11-20], in 28.5 Å² and 44 atoms; the film is strained by +4.4% and +4.4% in the plane and −1.8% along its normal", "values": {"work_of_separation_J_per_m2": 5.86, "shortest_distance_across_A": 2.58, "contact_potential_eV": 0.84}, "standard_errors": {}, "definitions": {"work_of_separation_J_per_m2": "The energy to part the interface into two relaxed slabs, with the film still strained.", "shortest_distance_across_A": "The shortest distance between an atom of the substrate and one of the film.", "contact_potential_eV": "The film's work function less the substrate's, on the bare faces that join."}, "search": ["the learned potential PET-MAD, with D3's dispersion, relaxed 32 placings, and has a work of separation of 6.08 J/m² for this one", "Ti₃Al ends, before relaxing and in one cell of its face, in Ti₃Al, Ti₃Al at 2.3 Å", "NbIr₃ ends, before relaxing and in one cell of its face, in NbIr₃, NbIr₃ at 2.2 Å"], "other_endings": [], "bonding": "shortest distance across 2.58 Å (Ir–Ti, the film's atom first); contacts within 1.17 times their covalent radii and 0.7 Å of both atoms' shortest: Ir–Ti 24.5 per nm² at 2.58–2.73 Å, Ir–Al 7.0 per nm² at 2.69 Å, Nb–Al 3.5 per nm² at 2.87 Å, Nb–Ti 7.0 per nm² at 2.89–2.90 Å", "structure": {"cell_A": [[5.74, 0.0, 0.0], [-2.87, 4.971, 0.0], [0.0, 0.0, 35.84]], "symbols": "Ti Ti Ti Al Ti Ti Ti Al Ti Ti Ti Al Ti Ti Ti Al Ti Ti Ti Al Nb Ir Ir Ir Nb Ir Ir Ir Nb Ir Ir Ir Nb Ir Ir Ir Nb Ir Ir Ir Nb Ir Ir Ir", "substrate_atoms": 20, "positions_from_the_learned_potential_A": [[1.52, 0.87, 6.85], [2.87, 3.21, 6.84], [4.21, 0.88, 6.84], [-0.0, 3.31, 6.74], [1.42, 4.13, 9.07], [0.0, 1.68, 9.07], [-1.41, 4.13, 9.07], [2.87, 1.66, 9.12], [1.46, 0.85, 11.41], [2.87, 3.28, 11.41], [4.28, 0.85, 11.41], [-0.0, 3.31, 11.41], [1.41, 4.11, 13.71], [0.0, 1.68, 13.69], [-1.41, 4.11, 13.71], [2.87, 1.65, 13.71], [1.44, 0.81, 15.94], [2.87, 3.27, 16.13], [4.3, 0.81, 15.94], [-0.0, 3.29, 16.0], [-0.0, 1.61, 29.08], [-1.5, 4.06, 29.1], [1.49, 4.06, 29.1], [2.87, 1.68, 29.1], [2.86, 3.27, 27.01], [4.31, 0.79, 26.97], [1.42, 0.79, 26.98], [-0.01, 3.26, 26.97], [-0.01, 4.93, 24.75], [1.43, 2.44, 24.75], [4.3, 2.44, 24.75], [2.87, 4.93, 24.75], [-0.01, 1.62, 22.61], [-1.44, 4.1, 22.55], [1.43, 4.1, 22.56], [2.87, 1.62, 22.56], [2.87, 3.25, 20.29], [4.31, 0.79, 20.37], [1.42, 0.8, 20.37], [-0.0, 3.25, 20.37], [-0.01, 4.92, 18.33], [1.4, 2.41, 18.09], [4.33, 2.41, 18.1], [2.87, 4.95, 18.12]], "relaxed_positions_A": [[1.52, 0.87, 6.85], [2.87, 3.21, 6.84], [4.21, 0.88, 6.84], [-0.0, 3.31, 6.74], [1.42, 4.13, 9.07], [0.0, 1.68, 9.07], [-1.41, 4.13, 9.07], [2.87, 1.66, 9.12], [1.46, 0.85, 11.41], [2.87, 3.28, 11.41], [4.28, 0.85, 11.41], [0.0, 3.31, 11.41], [1.41, 4.11, 13.73], [-0.0, 1.67, 13.69], [-1.41, 4.11, 13.73], [2.87, 1.65, 13.71], [1.46, 0.79, 15.95], [2.87, 3.22, 16.17], [4.28, 0.79, 15.95], [-0.0, 3.26, 16.01], [0.0, 1.62, 29.11], [-1.49, 4.06, 29.13], [1.49, 4.07, 29.13], [2.87, 1.69, 29.13], [2.86, 3.28, 27.04], [4.31, 0.79, 27.0], [1.43, 0.79, 27.0], [0.0, 3.27, 27.0], [0.0, 4.93, 24.78], [1.44, 2.45, 24.78], [4.31, 2.45, 24.78], [2.87, 4.93, 24.78], [0.0, 1.62, 22.64], [-1.44, 4.12, 22.59], [1.44, 4.11, 22.59], [2.87, 1.62, 22.59], [2.87, 3.26, 20.33], [4.31, 0.8, 20.4], [1.43, 0.8, 20.4], [0.0, 3.26, 20.4], [0.0, 4.94, 18.34], [1.42, 2.42, 18.14], [4.33, 2.42, 18.14], [2.87, 4.96, 18.12]], "largest_force_eV_per_A": 0.025}, "run_times": ["structure search with the learned potential PET-MAD and D3 (44 atoms): 122 s on 16 vCPUs (AMD EPYC).", "r²SCAN+rVV10 relaxation of a slab in our DFT code, 3 runs (20 to 44 atoms): 82 to 250 s each on 16 vCPUs (Intel Xeon).", "r²SCAN+rVV10 single point of a slab in our DFT code, 3 runs (20 to 44 atoms): 44 to 376 s each on 16 vCPUs (Intel Xeon)."]}